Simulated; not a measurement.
{"formula": "AgMg2GaTe4", "space_group": "I-42m", "property": "point defect", "of": {"defect": "Zn on Ga's site"}, "method": {"name": "r²SCAN+rVV10 supercell at one k-point, searched from several starting structures in PBEsol, corrected for its size, and set against HSE06's band edges", "program": "VASP 6.6.1, with our DFT code for the band edges and the permittivity, and pydefect 0.10.1 for the correction", "known_error": "Twenty-four acceptors' levels were 0.26 eV from measured ones on average, and mostly too deep; formation energies were 0.5 eV off for Schottky and Frenkel pairs, nearly all in halides, and a like calculation of neutral oxygen vacancies was 0.8 eV off."}, "notes": ["Charges from +1 to −1 were calculated, in a supercell of 48 atoms whose images lie 11.9 Å apart. There, at one mean-value k-point, away from Γ, VASP relaxed eight defect structures with PBEsol, and then, with r²SCAN+rVV10, the best at each charge that the defect held. A relaxation stops, often at its first step in the second functional, once it is predicted to gain under 4 meV more in the first or 8 meV in the second, and that gain is counted. One that runs out of steps may have up to 50 meV left. The size correction (after Kumagai and Oba) uses a static permittivity of 8.9.", "The remaining notes are on the crystal's structure and ground state.", "r²SCAN+rVV10 puts Cu's and Ag's filled d levels too high, so such a compound's gap is typically 0.6 to 1.1 eV too narrow, and can close.", "With spin–orbit coupling a gap in r²SCAN+rVV10 is usually too narrow, so it needn't be nearer the real one than the gap without."], "caution": "Some of these results are doubtful; see the notes after them.", "structure": {"cell": {"a": 6.403, "c": 12.398}, "sites": [["Ag", "2a", 0, 0, 0], ["Mg", "4d", 0, 0.5, 0.25], ["Ga", "2b", 0, 0, 0.5], ["Te", "8i", 0.2383, 0.2383, 0.3792]], "relaxed_in": "r²SCAN+rVV10", "starting_structure": "a calculated one from the Alexandria database"}, "values": {"host_band_gap_eV": 2.18, "stable_charges": [0, -1], "transition_levels": [{"charges": "0/-1", "above_valence_band_eV": 0.14, "below_conduction_band_eV": 2.03, "kind": "probably a shallow acceptor"}], "formation_energy_with_fermi_level_at_valence_band_top_eV": {"0": 1.1, "-1": 1.25}, "formation_energy_with_fermi_level_in_mid_gap_eV": 0.16, "growth_for_these_energies": {"favours_the_defect": "most", "chemical_potentials_from_elements_at_0_K_eV": {"Zn": -0.98, "Ga": -0.95}, "in_equilibrium_with": ["the phases into which the crystal would decompose, in its place", "solid MgTe from the Materials Project", "solid AgGaTe₂ from the Materials Project", "solid Ag₂Te from the Materials Project", "solid MgTe₂ from the Materials Project", "solid ZnTe from the Materials Project"]}, "unpaired_electrons": {"0": 1, "-1": 0}}, "ground_state": {"method": "r²SCAN+rVV10", "program": "our DFT code", "energy_above_hull_meV_per_atom": 15, "magnetic_order": "none"}, "notes_on_the_results": {"notes": ["Aligned by the mean electrostatic potential, HSE06's valence-band top lies 0.29 eV below r²SCAN+rVV10's, and its conduction-band bottom 0.16 eV above r²SCAN+rVV10's, whose gap is 1.73 eV with the supercell's settings. These values leave out spin–orbit coupling, which narrows the ground state's gap by 0.20 eV. Unless it is said below, a deep level stays put while those edges move, so its depth changes by that edge's shift.", "At a charge of 0 the hole has a wide orbital made of the band's own states, so that hole's energy is counted from the valence-band top, and moves with it from r²SCAN to HSE06.", "At a charge of −1, it has 4 Te at 2.62 Å, where Ga had 4 Te at 2.63 Å. At a charge of 0, with one unpaired electron and 36% of the atoms' spin on two Te and two Ag, it has 4 Te at 2.59 to 2.65 Å, where Ga had 4 Te at 2.63 Å.", "These energies put the crystal 15 meV per atom above its competing phases of other formulas, which is within the functional's error, so it is taken as level with them, which narrows the chemical potentials' range or fixes them.", "With the Fermi level less than 0.93 eV below the conduction-band bottom its energy is below zero, so it would form until it had pushed the Fermi level back.", "The level (0/−1) is probably shallow, since nearly all of its depth is the correction for the cell's size. Only the nearest neighbours are listed, so longer bonds may be left out."]}, "run_times": {"this_property": ["Our DFT code, r²SCAN single point, 2 runs (8 atoms): 10 s (36 k-points) and 12 s (147 k-points) on 4 vCPUs (AMD EPYC).", "Our DFT code, r²SCAN single point with band energies, 3 runs (8 atoms): from 8 s (36 k-points, bands at 3 k-points) to 14 s (36 k-points, bands at 39 k-points) on 4 vCPUs (AMD EPYC), summing to 35 s.", "Our DFT code, HSE06 single point with band energies (8 atoms, 75 k-points, bands at 2 k-points): 93 s on 16 vCPUs (AMD EPYC).", "Our DFT code, r²SCAN DFPT Γ-point phonons, permittivity and Born charges with their ground state (8 atoms, 75 k-points, 7×7×7 k-mesh for the density and further k-points of its own for the field's response): 78 s on 16 vCPUs (AMD EPYC).", "pydefect, finite-size charge corrections, 9 runs: 2 to 3 s each on 4 vCPUs, summing to 21 s.", "Its runs, timed or not, include those on the perfect crystal, and any on an element, but not those behind its hull of competing phases."]}}